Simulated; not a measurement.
{"material": "amorphous SiO₂/largely crystalline HfO₂ with an oxide layer of 50% In and 50% Sr", "family": "dipole layers between amorphous silica and largely crystalline hafnia", "design": {"dopant": "Sr", "codopant": "In", "share": 50}, "added_cations_1e14_per_cm2": {"In": 3.63, "Sr": 3.63}, "method": "Learned potentials made this structure. NEP89 quenched the two films, and PET-MAD relaxed them, and then, with every mass set to 25 u, melted the middle of the stack at 5000 K, held it at 3200 K for 4.5 ps, cooled it to 1400 K in 9 ps and then to 100 K, and relaxed it. r²SCAN at 500 eV (PAW, Γ point, dipole correction) then relaxed it for up to 12 steps, towards 0.12 eV/Å. Atoms tagged 0 stayed where the potentials put them, and those tagged 2 moved as one body. The undoped stacks' and crystalline oxides' values were calculated beforehand in the DFT code, with the same PAW files. A threshold shift is the vacuum step of a blank, which is the same stack with a layer of HfO₂, less this stack's.", "check_against_measurements": "This method missed its check: for six elements, differences between mean shifts were 0.32 V off, where 0.25 was allowed and predicting no change gives 0.44. That supports a large change's direction, and not its size. The other quantities are unchecked. No measured shift was compared for In. Measured with Sr alone, in other stacks: the most negative of five caps of unknown dose (Kirsch et al., Applied Physics Letters, 2008), whose shifts were 0.25 to 0.6 V in size (Sivasubramani et al., VLSI Symposium 2007).", "limits": "There is no silicon channel, gate metal or fixed charge, and the layer was put at the interface by hand. The potentials have no explicit long-range electrostatics. PET-MAD's energies favour large dipoles more than r²SCAN's do, so it probably exaggerates differences between layers. The slab's free faces can set its gap. The melt's height is fixed by an assumed volume for each oxide, which the added thickness mostly repeats.", "note": "This is one small glass. Its step scatters from glass to glass by 0.6 to 1.2 V, depending on the layer, so only the mean of many is a prediction. A state's shares are as the DFT code divides it among the atoms, and another division would give other shares.", "zero_of_the_shifts": "The blank only adds HfO₂ to HfO₂, which should shift nothing, yet its vacuum step lies 0.26 ± 0.05 V from that of the stack with no layer, for an unknown cause. So the zero of these shifts is unsure by about that much, and those from the blank were mostly more negative than the measured ones.", "threshold_shift_of_all_cells_V": {"mean": -0.814, "standard_error": 0.07, "cells": 127, "mean_from_the_stack_with_no_layer": -0.549}, "r2SCAN": {"vacuum_step_hafnia_less_silica_eV": -0.645, "slab_gap_eV": 3.515, "highest_filled_state_shares": {"Si": 0.03, "O": 0.95, "Hf": 0.01, "In": 0.0, "Sr": 0.01}, "lowest_empty_state_shares": {"Si": 0.07, "O": 0.59, "Hf": 0.01, "In": 0.3, "Sr": 0.03}, "threshold_shift_V": -1.049, "largest_force_left_eV_per_angstrom": 0.065, "dopants": {"In": {"effective_coordination_number": 4.25, "oxygen_bond_angstrom": 2.074, "share_of_its_oxygens_on_Si": 0.88, "share_of_its_oxygens_on_Hf": 0.31}, "Sr": {"effective_coordination_number": 5.34, "oxygen_bond_angstrom": 2.535, "share_of_its_oxygens_on_Si": 0.89, "share_of_its_oxygens_on_Hf": 0.28}}, "Si_O_Si_bridges": 37, "oxygens_on_one_Si": 22, "O_O_bonds": 0}, "structure_from_the_learned_potentials": {"cell_angstrom": [10.5, 10.5, 29.0], "elements": "Si O O O O O Si O O O O O Si Si O Si O O O Si O O O Si O Si Si Si O O Si Si O Si Si Si O O O Si Si O Si O O Si O O O O O Si O Si O O O O Si O Si O Si O O O O O O O O O O O O O O O Hf Hf O O O O O Hf Hf Hf Hf O O O O O O O Hf O Hf Hf O Hf O Hf Hf O O O O O Hf O O O O O O Hf O O O Hf O O Hf Hf O Hf O O Hf O Hf Hf O Hf O O O O O O Hf Hf In O Sr O In Sr O O O O O O In Sr O Sr In O", "tags": "110111110011111110000100100001110110001000001000001010101010001011100111111222121221212111212211212222212221112112122112121111122212212211122211111111111111111111", "positions_angstrom": [[3.078, 1.442, 14.144], [1.122, 4.916, 9.35], [5.498, 1.942, 7.732], [9.054, 8.626, 14.079], [9.829, 3.954, 11.745], [3.012, 6.341, 10.576], [2.103, 6.173, 9.275], [8.652, 0.564, 14.951], [8.62, 5.064, 6.632], [3.021, 6.167, 7.939], [3.494, 1.249, 12.492], [4.396, 3.598, 11.634], [5.709, 8.401, 10.899], [8.118, 9.468, 15.044], [4.13, 8.532, 11.466], [7.526, 4.66, 14.894], [10.075, 6.458, 11.991], [2.45, 4.68, 5.73], [6.457, 4.384, 7.961], [3.416, 8.642, 6.193], [3.221, 0.674, 7.372], [8.164, 5.801, 9.231], [1.993, 8.897, 6.989], [6.089, 3.212, 6.91], [1.535, 7.812, 14.748], [8.752, 9.887, 7.254], [2.376, 6.126, 6.424], [6.188, 8.374, 7.744], [5.011, 3.895, 5.906], [3.763, 1.669, 9.867], [4.017, 6.879, 11.712], [3.372, 2.441, 11.298], [9.232, 0.253, 5.955], [9.828, 5.182, 12.96], [2.473, 7.447, 15.968], [0.744, 7.982, 7.516], [3.233, 3.182, 7.725], [9.786, 8.64, 7.427], [1.033, 7.482, 9.072], [7.53, 5.58, 7.748], [8.826, 3.444, 6.534], [0.48, 1.343, 7.572], [0.002, 1.269, 6.013], [3.533, 9.895, 5.163], [5.655, 6.742, 11.251], [3.462, 3.5, 6.126], [7.404, 2.807, 6.062], [4.726, 8.61, 7.127], [8.807, 0.345, 8.574], [3.287, 2.171, 5.219], [7.889, 5.46, 16.226], [3.953, 1.818, 8.274], [2.962, 3.01, 14.562], [2.821, 0.724, 5.766], [3.756, 6.336, 13.155], [9.991, 2.781, 5.606], [8.267, 8.806, 16.499], [9.069, 2.975, 8.076], [7.498, 1.752, 14.904], [6.768, 6.92, 7.326], [9.789, 1.638, 8.633], [0.836, 6.633, 6.586], [0.238, 2.519, 11.559], [7.237, 9.408, 7.08], [6.558, 9.468, 11.714], [10.2, 1.896, 10.149], [1.773, 0.72, 14.666], [3.229, 7.18, 5.512], [1.272, 0.677, 5.252], [6.719, 1.59, 16.32], [1.812, 2.89, 11.308], [6.051, 8.555, 9.336], [8.291, 3.185, 14.998], [1.297, 3.473, 17.946], [5.99, 4.543, 14.417], [10.104, 5.34, 23.788], [2.047, 5.345, 23.827], [7.615, 3.597, 22.019], [2.475, 1.892, 18.576], [0.899, 0.09, 23.408], [4.385, 0.643, 14.702], [10.141, 3.589, 21.83], [2.048, 8.839, 23.827], [6.294, 8.824, 20.041], [4.849, 5.351, 23.769], [10.372, 0.133, 19.673], [3.479, 8.844, 22.292], [10.341, 3.57, 19.605], [2.672, 5.293, 18.296], [3.707, 9.027, 20.116], [4.85, 1.851, 23.77], [1.017, 8.736, 19.699], [10.141, 7.091, 21.831], [4.89, 7.096, 21.81], [9.009, 1.901, 20.146], [6.291, 1.773, 19.784], [8.732, 5.347, 22.315], [3.703, 7.075, 18.49], [8.732, 1.847, 22.315], [0.899, 7.092, 23.409], [7.617, 7.099, 22.019], [6.14, 0.099, 23.402], [4.849, 8.849, 23.766], [2.59, 8.964, 18.38], [0.901, 3.591, 23.41], [2.361, 0.091, 22.009], [4.889, 3.594, 21.814], [6.729, 1.79, 13.48], [9.171, 7.008, 18.211], [6.301, 5.329, 19.958], [6.142, 3.598, 23.402], [1.495, 7.35, 17.357], [6.415, 10.277, 18.048], [7.289, 5.349, 23.832], [1.034, 1.894, 19.988], [2.364, 3.594, 22.012], [10.104, 8.848, 23.787], [7.806, 8.776, 18.472], [3.757, 1.841, 20.163], [2.051, 1.841, 23.827], [8.957, 0.188, 18.278], [6.142, 7.099, 23.399], [1.061, 5.448, 19.54], [3.735, 5.201, 20.124], [5.242, 7.067, 19.743], [7.723, 5.318, 18.372], [3.488, 8.684, 16.411], [3.48, 1.844, 22.295], [7.292, 1.85, 23.837], [7.613, 0.101, 22.02], [5.173, 3.6, 19.677], [7.289, 8.85, 23.833], [3.48, 5.346, 22.295], [5.178, 0.037, 19.732], [2.361, 7.094, 22.008], [8.731, 8.85, 22.313], [9.032, 8.835, 20.162], [1.359, 0.19, 18.152], [3.801, 3.568, 18.145], [4.888, 0.097, 21.814], [10.109, 1.841, 23.783], [10.14, 0.088, 21.828], [10.38, 7.074, 19.759], [7.65, 1.858, 18.282], [3.931, 4.796, 14.468], [3.884, 0.253, 18.067], [0.565, 9.61, 13.323], [0.008, 1.594, 12.802], [5.632, 0.098, 13.093], [6.55, 4.374, 11.798], [6.482, 9.531, 14.778], [9.03, 3.477, 18.083], [0.208, 4.886, 14.234], [3.092, 5.877, 16.079], [6.542, 3.66, 18.14], [8.242, 5.278, 13.501], [5.166, 10.219, 16.362], [0.309, 2.627, 15.188], [6.604, 7.089, 18.193], [9.885, 6.966, 15.759], [9.933, 5.664, 10.116], [9.019, 5.269, 20.123]]}, "structure_after_r2SCAN": {"cell_angstrom": [10.5, 10.5, 29.0], "elements": "Si O O O O O Si O O O O O Si Si O Si O O O Si O O O Si O Si Si Si O O Si Si O Si Si Si O O O Si Si O Si O O Si O O O O O Si O Si O O O O Si O Si O Si O O O O O O O O O O O O O O O Hf Hf O O O O O Hf Hf Hf Hf O O O O O O O Hf O Hf Hf O Hf O Hf Hf O O O O O Hf O O O O O O Hf O O O Hf O O Hf Hf O Hf O O Hf O Hf Hf O Hf O O O O O O Hf Hf In O Sr O In Sr O O O O O O In Sr O Sr In O", "tags": "110111110011111110000100100001110110001000001000001010101010001011100111111222121221212111212211212222212221112112122112121111122212212211122211111111111111111111", "positions_angstrom": [[3.183, 1.399, 14.091], [1.088, 4.895, 9.232], [5.498, 1.942, 7.732], [9.272, 8.66, 13.825], [9.936, 3.948, 11.651], [2.989, 6.242, 10.56], [2.088, 6.136, 9.252], [8.831, 0.577, 14.735], [8.62, 5.064, 6.632], [3.021, 6.167, 7.939], [3.508, 1.204, 12.422], [4.484, 3.559, 11.678], [5.69, 8.362, 10.859], [8.326, 9.477, 14.8], [4.105, 8.464, 11.38], [7.711, 4.668, 14.717], [10.299, 6.448, 11.902], [2.45, 4.68, 5.73], [6.457, 4.384, 7.961], [3.416, 8.642, 6.193], [3.221, 0.674, 7.372], [8.151, 5.79, 9.233], [1.993, 8.897, 6.989], [6.089, 3.212, 6.91], [1.775, 7.782, 14.483], [8.752, 9.887, 7.254], [2.376, 6.126, 6.424], [6.188, 8.374, 7.744], [5.011, 3.895, 5.906], [3.834, 1.662, 9.862], [4.033, 6.814, 11.642], [3.44, 2.435, 11.284], [9.232, 0.253, 5.955], [9.993, 5.176, 12.854], [2.701, 7.414, 15.712], [0.744, 7.982, 7.516], [3.233, 3.182, 7.725], [9.786, 8.64, 7.427], [1.041, 7.471, 9.065], [7.53, 5.58, 7.748], [8.826, 3.444, 6.534], [0.48, 1.343, 7.572], [0.002, 1.269, 6.013], [3.533, 9.895, 5.163], [5.665, 6.702, 11.16], [3.462, 3.5, 6.126], [7.404, 2.807, 6.062], [4.726, 8.61, 7.127], [8.807, 0.345, 8.574], [3.287, 2.171, 5.219], [8.106, 5.471, 16.028], [3.953, 1.818, 8.274], [3.056, 2.968, 14.476], [2.821, 0.724, 5.766], [3.854, 6.272, 13.091], [9.991, 2.781, 5.606], [8.475, 8.794, 16.245], [9.069, 2.975, 8.076], [7.691, 1.767, 14.698], [6.768, 6.92, 7.326], [9.789, 1.638, 8.633], [0.836, 6.633, 6.586], [0.356, 2.534, 11.497], [7.237, 9.408, 7.08], [6.558, 9.442, 11.621], [10.269, 1.86, 10.127], [1.915, 0.666, 14.674], [3.229, 7.18, 5.512], [1.272, 0.677, 5.252], [6.908, 1.583, 16.099], [1.907, 2.943, 11.195], [6.037, 8.556, 9.312], [8.478, 3.198, 14.797], [1.549, 3.405, 17.68], [6.172, 4.535, 14.255], [10.372, 5.284, 23.53], [2.314, 5.289, 23.57], [7.883, 3.541, 21.762], [2.726, 1.831, 18.331], [1.166, 0.034, 23.15], [4.556, 0.679, 14.584], [10.409, 3.533, 21.573], [2.316, 8.783, 23.57], [6.56, 8.777, 19.799], [5.116, 5.295, 23.511], [10.629, 0.079, 19.418], [3.747, 8.788, 22.035], [10.601, 3.524, 19.337], [2.928, 5.223, 18.043], [3.975, 8.961, 19.858], [5.118, 1.795, 23.513], [1.28, 8.681, 19.457], [10.408, 7.035, 21.574], [5.157, 7.04, 21.553], [9.262, 1.861, 19.875], [6.546, 1.718, 19.544], [9.0, 5.291, 22.058], [3.927, 7.018, 18.242], [8.999, 1.791, 22.057], [1.167, 7.036, 23.152], [7.885, 7.043, 21.762], [6.408, 0.043, 23.145], [5.116, 8.792, 23.509], [2.829, 8.91, 18.132], [1.168, 3.535, 23.152], [2.628, 0.035, 21.752], [5.156, 3.538, 21.557], [6.916, 1.83, 13.268], [9.41, 6.981, 17.964], [6.547, 5.294, 19.712], [6.409, 3.542, 23.144], [1.71, 7.39, 17.082], [6.667, 10.236, 17.812], [7.556, 5.293, 23.574], [1.292, 1.852, 19.736], [2.631, 3.538, 21.755], [10.372, 8.791, 23.529], [8.052, 8.726, 18.23], [4.017, 1.786, 19.905], [2.318, 1.784, 23.569], [9.215, 0.137, 18.028], [6.409, 7.043, 23.142], [1.305, 5.401, 19.248], [3.992, 5.142, 19.865], [5.478, 7.029, 19.487], [7.964, 5.292, 18.149], [3.758, 8.616, 16.149], [3.748, 1.788, 22.038], [7.559, 1.794, 23.58], [7.881, 0.044, 21.763], [5.43, 3.55, 19.428], [7.556, 8.794, 23.575], [3.747, 5.29, 22.037], [5.433, -0.016, 19.493], [2.628, 7.038, 21.75], [8.999, 8.794, 22.056], [9.296, 8.786, 19.906], [1.602, 0.138, 17.918], [4.065, 3.509, 17.884], [5.156, 0.041, 21.556], [10.376, 1.785, 23.526], [10.407, 0.031, 21.57], [10.634, 7.032, 19.507], [7.909, 1.815, 18.062], [4.11, 4.687, 14.316], [4.124, 0.188, 17.826], [0.808, 9.649, 13.162], [0.204, 1.628, 12.76], [5.767, 0.17, 12.967], [6.656, 4.347, 11.694], [6.685, 9.536, 14.545], [9.307, 3.412, 17.799], [0.354, 4.873, 14.135], [3.276, 5.828, 15.886], [6.813, 3.617, 17.914], [8.395, 5.305, 13.328], [5.401, 10.14, 16.155], [0.469, 2.638, 15.179], [6.837, 7.051, 17.945], [10.106, 7.005, 15.536], [9.943, 5.674, 10.062], [9.282, 5.216, 19.861]]}, "run_times": ["melt and quench of 2 cells with the learned potential PET-MAD, 64 runs (162 atoms): 3,182 to 5,678 s each on 4 vCPUs (AMD EPYC, Intel Xeon).", "r²SCAN relaxation, 128 runs (162 atoms): 132 to 921 s each on 16 vCPUs (AMD EPYC, Intel Xeon).", "HSE06 single point, 4 runs (162 atoms): 503 to 770 s each on 16 vCPUs (AMD EPYC)."]}